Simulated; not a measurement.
{"formula": "Sr2Pb2GdCu3O8", "space_group": "P4/mmm", "property": "lattice thermal conductivity", "of": {"temperature_K": 300}, "method": {"name": "harmonic phonons by finite displacements in r²SCAN", "program": "Our DFT code for the forces and phonopy 4.13 for the interpolation, with our own scripts for the force constants and sums", "known_error": "In our tests of r²SCAN, 11 of 136 crystals with a measured structure had an imaginary mode, and in 7 crystals whose lowest mode was at 20i to 73i cm⁻¹, VASP's lay within 9 cm⁻¹ of it."}, "notes": ["Its magnetic state has less symmetry than its space group, as has any distortion that comes with it, which can split modes, and where it makes two kinds of one named point, the softer is listed.", "The vibrations are calculated without spin–orbit coupling, which can shift them with such heavy atoms.", "The remaining notes are on the crystal's structure and ground state.", "r²SCAN binds monovalent Cu in oxides too weakly against divalent Cu and the metal, by about 0.1 eV for each Cu atom in our test against measurement. So it makes Cu₂O unstable against CuO and Cu, though the real one is stable.", "With spin–orbit coupling a gap in r²SCAN is usually too narrow, so it needn't be nearer the real one than the gap without.", "r²SCAN can choose the wrong magnetic order, or give one to a crystal that really has none."], "caution": "Some of these results are doubtful; see the notes after them.", "structure": {"cell": {"a": 3.816, "c": 15.814}, "sites": [["Sr", "2g", 0, 0, 0.2211], ["Pb", "2h", 0.5, 0.5, 0.3873], ["Gd", "1a", 0, 0, 0], ["Cu", "1b", 0, 0, 0.5], ["Cu", "2h", 0.5, 0.5, 0.1053], ["O", "2g", 0, 0, 0.3836], ["O", "2h", 0.5, 0.5, 0.2511], ["O", "4i", 0, 0.5, 0.0944]], "relaxed_in": "r²SCAN", "starting_structure": "a calculated one from the Materials Project"}, "values": {"conductivity_W_per_m_K": null}, "ground_state": {"method": "r²SCAN", "program": "our DFT code", "energy_above_hull_meV_per_atom": 11, "magnetic_order": "antiferromagnetic"}, "notes_on_the_results": {"notes": ["No conductivity was calculated, since the Boltzmann equation needs every phonon to be real.", "There are imaginary modes at 4 of the 6 wavevectors that were calculated. The lowest calculated mode is 159i cm⁻¹ at M. It has 91% of its kinetic energy on O, and moves the atoms mostly perpendicular to c. O moves furthest. So the crystal would distort at 0 K, unless zero-point motion prevents it. Heat can make such a structure stable, which harmonic phonons can't show.", "The remaining notes are on the crystal's structure and ground state.", "Without a U, the gap in r²SCAN of a compound with moments on an open d shell can be several times too narrow."]}, "run_times": {"this_property": ["Our DFT code, r²SCAN single point, 70 runs (spin-polarised): from 62 s (32 atoms, 128 k-points) to 8.1 min (64 atoms, 64 k-points) on 16 vCPUs (AMD EPYC), summing to 4.7 h.", "Our DFT code, PBEsol+U single point, 2 runs (32 atoms, 18 k-points, spin-polarised): 25 to 39 s each on 4 vCPUs (AMD EPYC).", "Our DFT code, PBEsol+U single point, 2 runs (32 atoms, spin-polarised): 39 s (100 k-points) and 43 s (128 k-points) on 16 vCPUs (AMD EPYC).", "Our DFT code, PBEsol+U search for the lowest filling of the orbitals (32 atoms, 9 k-points, spin-polarised, light settings): 33 s on 4 vCPUs (AMD EPYC).", "Our DFT code, PBEsol+U relaxation (32 atoms, 50 k-points, spin-polarised, 7 steps): 56 s on 16 vCPUs (AMD EPYC).", "Our DFT code, PBEsol+U single point with band energies, 2 runs (32 atoms, 100 k-points, spin-polarised): 34 s (bands at 6 k-points) and 69 s (bands at 41 k-points) on 16 vCPUs (AMD EPYC).", "Our DFT code, PBEsol+U DFPT permittivity and Born charges with their ground state (32 atoms, 100 k-points, further k-points of its own for the field's response, spin-polarised): 4.7 min on 16 vCPUs (AMD EPYC).", "phonopy, phonon spectrum and thermal properties from given force constants (16 atoms): 3 s on 4 vCPUs (AMD EPYC).", "phonopy, phonon density of states from given force constants (16 atoms): 2 s on 4 vCPUs (Intel Xeon).", "Together these used 77 vCPU-hours."]}}